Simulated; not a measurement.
{"material": "amorphous Al₅₃B₄₇ oxynitride with 15% N", "nominal_atomic_percent": {"Al": 22.13, "B": 19.62, "N": 8.74, "O": 49.51}, "how_its_cells_were_made": "The learned potential PET-MAD-S 1.6 cooled 6 melts of about 103 atoms (starting temperature 3400 to 3800 K) at 94 to 110 K/ps, with its pressure corrected to DFT's, to 45% of their starting temperature, and then to 300 K in a few ps. VASP, in r²SCAN+rVV10 without spin, then relaxed each glass's atoms and volume at 0 K. Springs kept the hot anions from pairing. So fast a quench leaves more disorder than a real glass has, and the composition may really crystallise or unmix.", "caution": "Some of these results are doubtful; see the notes after them.", "cell": "Number 6 of 6. One cell's values scatter about the glass's.", "atoms_in_the_cell": {"Al": 23, "B": 20, "N": 9, "O": 51}, "structure": {"method": "A learned potential's quench, last relaxed in r²SCAN+rVV10 by our DFT code.", "cubic_cell_side_angstrom": 10.63, "positions_angstrom": {"Al": [[5.92, 8.91, 10.49], [8.84, 10.46, 4.95], [3.37, 2.73, 0.57], [1.28, 5.0, 5.21], [3.13, 7.58, 5.98], [0.15, 2.52, 5.93], [4.16, 4.77, 2.43], [10.18, 7.7, 5.98], [9.87, 7.31, 0.84], [2.33, 0.83, 7.07], [1.35, 3.42, 2.91], [3.05, 5.27, 7.28], [1.31, 3.44, 8.56], [8.03, 2.06, 6.08], [1.23, 9.6, 4.81], [3.74, 7.35, 1.06], [10.12, 0.88, 8.36], [7.83, 8.25, 3.28], [4.95, 2.67, 6.31], [8.51, 3.21, 8.96], [7.39, 0.28, 2.12], [0.83, 1.65, 0.54], [6.51, 4.71, 6.96]], "B": [[3.4, 5.19, 10.0], [3.51, 0.9, 4.79], [6.72, 10.03, 7.02], [6.97, 5.71, 9.3], [1.5, 8.49, 2.16], [2.85, 10.19, 1.39], [6.15, 6.23, 1.01], [5.92, 1.59, 3.97], [9.19, 5.02, 5.9], [4.12, 4.99, 5.26], [7.44, 6.69, 5.39], [3.82, 7.51, 9.04], [6.9, 8.0, 8.34], [10.09, 8.52, 8.69], [5.47, 7.94, 4.58], [5.05, 0.61, 1.43], [1.7, 6.18, 2.52], [4.4, 0.33, 7.69], [8.88, 1.54, 0.25], [10.17, 4.82, 10.2]], "N": [[2.93, 5.83, 5.44], [4.65, 4.51, 6.6], [4.69, 1.56, 4.78], [10.21, 4.02, 9.16], [3.05, 6.27, 2.31], [3.48, 6.6, 10.07], [0.89, 1.81, 7.53], [2.33, 0.42, 5.21], [7.87, 5.51, 6.02]], "O": [[6.63, 2.92, 6.74], [3.96, 4.37, 0.29], [7.04, 5.89, 10.62], [2.77, 4.61, 8.91], [8.56, 7.71, 1.85], [10.21, 8.14, 10.01], [5.92, 1.18, 2.62], [10.09, 1.28, 10.12], [8.03, 2.48, 10.45], [1.93, 2.57, 10.12], [3.0, 3.28, 2.27], [5.76, 5.37, 1.92], [1.29, 9.37, 3.11], [7.27, 4.51, 8.67], [8.72, 1.86, 7.84], [3.48, 7.11, 7.71], [7.13, 1.91, 4.44], [10.3, 5.86, 5.57], [5.56, 7.53, 0.97], [5.74, 0.12, 7.67], [7.27, 8.61, 9.48], [1.47, 8.12, 5.76], [3.32, 10.15, 7.72], [9.83, 7.61, 7.68], [1.48, 4.36, 6.95], [10.08, 5.57, 0.58], [8.12, 10.0, 3.43], [6.56, 6.63, 8.33], [2.53, 8.77, 1.22], [1.97, 0.43, 0.96], [6.82, 8.67, 7.16], [0.8, 7.29, 2.01], [4.63, 1.57, 0.54], [6.18, 10.32, 0.89], [10.15, 9.38, 5.24], [4.29, 8.45, 5.05], [0.32, 2.61, 1.85], [6.08, 6.89, 5.3], [4.58, 4.45, 4.13], [4.05, 10.36, 1.98], [7.59, 0.06, 6.21], [3.95, 1.69, 7.44], [8.39, 7.58, 4.87], [8.79, 0.8, 1.34], [9.59, 1.36, 5.31], [9.39, 3.68, 6.07], [10.29, 9.83, 8.29], [4.52, 8.63, 9.43], [1.15, 3.24, 4.67], [6.1, 8.37, 3.48], [1.05, 5.21, 3.24]]}}, "density": {"method": "The volume that VASP's r²SCAN+rVV10 gave after the learned potential's quench.", "known_error": "It was 4% from the measured density (root mean square) in 45 oxide glasses and dense films.", "g_per_cm3": 2.46}, "thermal_conductivity": {"method": "Calculated by the harmonic theory of Allen and Feldman, in r²SCAN+rVV10 without spin, by our plane-wave PAW DFT code. That relaxed the cell's atoms again at its volume, to 0.003 eV/Å, and found its force constants by perturbation theory, at 500 eV and Γ. They were interpolated to 4×4×4 wavevectors, with the long-ranged forces of the Born charges. A mode's diffusivity sums its couplings to the others by the heat flux, and we gave that sum's delta function a Gaussian's standard deviation of 1.7 meV, which is four spacings of the lower half of the modes. The modes have Bose–Einstein statistics, and the structure is frozen at every temperature. Anharmonicity, the long free paths of sound waves, any electrons' heat and a film's interfaces are left out.", "known_error": "It usually reads low, and it failed its check on films. For about 55 bulk oxide glasses at room temperature, it gave a median 0.8 of the measured value, and 0.65 to 1.1 for eight in ten. About a quarter of those were measured as diffusivities, which we multiplied by our own heat capacities. For 19 oxide and nitride films the median was 0.8 too, but that range was 0.5 to 1.6, and it predicted the changes between one laboratory's films no better than assuming none. In–Zn and In–Ga–Zn oxides read 0.45 to 0.75, and no oxide of Hf or Zr could be checked. Other temperatures are nearly unchecked, and the cold values can be much lower still, as Si₃N₄'s was at 100 K.", "cautions": ["Some of these results are doubtful; see the notes after them."], "at_300_k_w_per_m_k": 0.95, "along_x_y_and_z_at_300_k_w_per_m_k": [0.918, 0.963, 0.968], "by_temperature_w_per_m_k": {"100 K": 0.426, "150 K": 0.619, "200 K": 0.763, "250 K": 0.87, "300 K": 0.95, "400 K": 1.06, "500 K": 1.12, "600 K": 1.16}, "notes_on_the_results": {"cautions": ["In this cell, some interpolated modes away from Γ are imaginary, and are left out."]}}, "dielectric_response": {"method": "Perturbation theory in r²SCAN+rVV10 by our DFT code, on a shifted 2×2×2 mesh, with the ions' part from the harmonic modes at Γ. One soft mode can dominate that part in a cell.", "known_error": "These weren't themselves checked against measurements. In 356 oxide cells both constants were a median 2% above those of a method in VASP, whose static constant erred by about 25% against measured oxides. That one was 1.6 to 1.8 times too high for five of nine films with much La or Zr, and only 0.4 to 0.6 of the four highest measured constants, those of Nb₂O₅, SrTa₂O₆, LaLuO₃ and a bismuth borate.", "electronic_dielectric_constant": 2.61, "static_dielectric_constant": 5.99, "mean_born_charges_e": {"Al": 2.72, "B": 2.09, "N": -1.94, "O": -1.7}}, "notes_on_the_results": {"caution": ["In this cell, as last relaxed in r²SCAN+rVV10 by our DFT code, boron has only two neighbours within 2 Å at 2 of 20 sites. The learned potential's fast quench often leaves such atoms, which a real glass needn't have. In r²SCAN+rVV10, cells with them typically have a harmonic mode at 1,800 to 2,100 cm⁻¹, which cells without them lack."]}, "run_times": ["r²SCAN+rVV10 relaxation, perturbation theory with a field and Allen–Feldman sums in our DFT code (103 atoms): 357 s on 16 vCPUs (AMD EPYC)."]}